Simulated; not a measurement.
{"formula": "CuCl", "space_group": "Pa-3", "property": "Seebeck coefficient against doping and temperature", "of": {"carriers": "electrons"}, "method": {"name": "Boltzmann equation at a constant relaxation time, on r²SCAN's bands with spin–orbit coupling", "program": "The DFT code and BoltzTraP2 26.3.1", "known_error": "In our tests on 18 doped crystals with gaps under 1 eV in r²SCAN, it missed 76 measured coefficients by 24 μV/K in the median, and nine in ten by under 100."}, "notes": ["BoltzTraP2 interpolated the bands from 37 k-points that symmetry leaves distinct, and misses further points near the edges by about 5 meV.", "Each mass is that of one parabolic band with as many electrons and the same conductivity or Seebeck coefficient. Those are of the electrons alone, and count the undoped crystal's own among them.", "While one sign of carrier conducts, the coefficient depends on how the relaxation time changes with energy, and not on its length. The second set of values has scattering in proportion to the density of states, which in doped crystals missed measurements by more, nearly always falling short, and sometimes had the wrong sign.", "The highest power factor is sought among the dopings of 10¹⁷ to 10²¹ per cm³ that give the coefficient the carriers' own sign, and leave the Fermi level within 0.5 eV of the gap.", "Doping only moves the Fermi level in the static crystal's bands, which is crude at 10²¹ per cm³. Phonon drag and polarons are left out, and whether the crystal can be so doped or so heated isn't calculated.", "The remaining notes are on the crystal's structure and ground state.", "Another structure of this formula, one from Alexandria in space group I4/m, lies 49 meV per atom below the crystal.", "A real form can lie above another if it is made at high pressure or temperature. DFT can also misrank two forms, as r²SCAN puts rutile above anatase, and hcp Co above bcc.", "r²SCAN binds monovalent Cu in halides too weakly against divalent Cu and the metal, by 0.3 to 0.5 eV for each Cu atom in our tests against measurement. So it makes the real CuCl, CuBr and CuI unstable, and halides with less Cu too stable.", "r²SCAN puts Cu's and Ag's filled d levels too high, so such a compound's gap is typically 1 to 2 eV too narrow, and can close."], "caution": "Some of these results are doubtful; see the notes after them.", "values": {"net_doping_per_cm3": [1e+18, 1e+19, 1e+20, 1e+21], "seebeck_coefficient_microvolt_per_K": {"300 K": [-329, -149, -42, null], "600 K": [-421, -230, -81, null], "900 K": [-402, -281, -116, null]}, "seebeck_coefficient_with_scattering_by_density_of_states_microvolt_per_K": {"300 K": [-278, -108, -21, null], "600 K": [-367, -179, -45, null], "900 K": [-373, -226, -69, null]}, "conductivity_over_relaxation_time_1e18_per_ohm_m_s": {"300 K": [0.098, 0.95, 8.2, null], "600 K": [0.092, 0.9, 8.0, null], "900 K": [0.15, 0.87, 7.8, null]}, "undoped_seebeck_coefficient_microvolt_per_K": {"600 K": -590, "900 K": -401}, "undoped_seebeck_coefficient_with_scattering_by_density_of_states_microvolt_per_K": {"600 K": -641, "900 K": -409}, "undoped_conductivity_over_relaxation_time_1e18_per_ohm_m_s": {"600 K": 0.004, "900 K": 0.1}, "undoped_carriers_of_each_sign_per_cm3": {"600 K": 4.1e+16, "900 K": 1.1e+18}, "fermi_level_above_the_conduction_band_bottom_eV": {"300 K": [-0.03, 0.05, 0.25, null], "600 K": [-0.12, 0.01, 0.24, null], "900 K": [-0.19, -0.05, 0.22, null]}, "conductivity_mass_in_electron_masses": {"300 K": [0.29, 0.3, 0.34, null], "600 K": [0.31, 0.31, 0.35, null], "900 K": [0.33, 0.33, 0.36, null]}, "seebeck_mass_in_electron_masses": {"300 K": [0.28, 0.28, 0.3, null], "600 K": [0.28, 0.29, 0.31, null], "900 K": [0.29, 0.29, 0.31, null]}, "highest_power_factor_over_relaxation_time_1e10_W_per_m_K2_s": {"300 K": 2.1, "600 K": 5.9, "900 K": 11}, "doping_at_that_power_factor_per_cm3": {"300 K": 1e+19, "600 K": 4e+19, "900 K": 7e+19}, "seebeck_coefficient_at_that_power_factor_microvolt_per_K": {"300 K": -131, "600 K": -133, "900 K": -134}, "gap_of_these_bands_eV": 0.79}, "structure": {"cell": {"a": 6.513}, "sites": [["Cu", "8c", 0.1188, 0.1188, 0.1188], ["Cl", "8c", 0.3432, 0.3432, 0.3432]], "relaxed_in": "r²SCAN", "starting_structure": "a calculated one from the Materials Project"}, "ground_state": {"method": "r²SCAN", "program": "dft", "energy_above_hull_meV_per_atom": 77, "magnetic_order": "none"}, "notes_on_the_results": {"notes": ["The undoped crystal's own electrons and holes change the coefficient by 10 μV/K or more up to 10¹⁸ per cm³ at 900 K, and the second set's often at heavier doping and lower temperature too. Those values hang on the gap, and on giving electrons and holes the same relaxation time. r²SCAN usually makes a gap too narrow. HSE06 gives these bands a gap of 2.13 eV.", "The bands have a gap of 0.79 eV, against a gap of 0.85 eV without spin–orbit coupling.", "Within 0.3 eV of their bottom, the conduction bands have minima at Γ (one valley).", "The undoped values hang on the gap, and the coefficient above all on the assumption that electrons and holes have the same relaxation time. At 600 K they hold only for a perfect crystal, since a real one's defects can outnumber so few carriers. At 300 K the gap is too wide for the sums to give them.", "A null Seebeck coefficient at one doping is where the Fermi level would lie over 0.5 eV beyond the gap, which wasn't calculated."]}, "run_times": {"this_property": ["r²SCAN+SOC single point with band energies, 3 runs (16 atoms, 5×5×5 k-mesh): from 16 s (bands at 15 k-points) to 36 s (bands at 31 k-points) on 16 vCPUs (Intel Xeon), summing to 69 s.", "BoltzTraP2, band interpolation and Boltzmann transport (16 atoms, 21 bands, 37 irreducible k-points): 5 s on 4 vCPUs (AMD EPYC).", "BoltzTraP2, band interpolation and search for valleys (16 atoms, 21 bands, 37 irreducible k-points): 3 s on 4 vCPUs (AMD EPYC).", "Together these used 19 vCPU-minutes."]}}